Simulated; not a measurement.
{"formula": "Ba3Al(BO3)3", "space_group": "R-3", "property": "point defect", "of": {"defect": "Be on B's site"}, "method": {"name": "HSE06 supercell at one k-point, with the atoms held where r²SCAN left them after a search in PBEsol, and corrected for its size", "program": "VASP 6.6.1, with our DFT code for the band gap and the permittivities, and pydefect 0.10.1 for the correction"}, "notes": ["Charges from +1 to −1 were calculated, in a supercell of 128 atoms whose images lie 12.6 Å apart. There, at one mean-value k-point, away from Γ, VASP relaxed nine defect structures with PBEsol, and then, with r²SCAN, the best at each charge that the defect held. A relaxation stops, often at its first step in the second functional, once it is predicted to gain under 4 meV more in the first or 8 meV in the second, and that gain is counted. One that runs out of steps may have up to 50 meV left. The size correction (after Kumagai and Oba) uses a static permittivity of 10.1 to 10.5 by axis.", "This Be has no valence electron left to give once the defect's charge is −1, so at +1 the further holes are on the host's atoms. Only the nearest neighbours are listed, so longer bonds may be left out.", "The remaining notes are on the crystal's structure and ground state.", "The gap in r²SCAN is typically 20 to 30% too narrow, by our tests."], "caution": "Some of these results are doubtful; see the notes after them.", "structure": {"cell": {"a": 12.593, "c": 9.005}, "sites": [["Ba", "18f", 0.0377, 0.4717, 0.3012], ["Al", "3a", 0, 0, 0], ["Al", "3b", 0, 0, 0.5], ["B", "18f", 0.051, 0.173, 0.2333], ["O", "18f", 0.0153, 0.2562, 0.1935], ["O", "18f", 0.0268, 0.8914, 0.1315], ["O", "18f", 0.044, 0.1422, 0.3821]], "relaxed_in": "r²SCAN", "starting_structure": "a guess, made by putting other elements into another crystal's structure, and relaxing or resizing it with learned potentials"}, "values": {"host_band_gap_eV": 6.34, "stable_charges": [1, -1], "further_charges_may_be_stable": true, "transition_levels": [{"charges": "+1/-1", "above_valence_band_eV": 1.38, "below_conduction_band_eV": 4.96}]}, "ground_state": {"method": "r²SCAN", "program": "our DFT code", "energy_above_hull_meV_per_atom": 2, "magnetic_order": "none"}, "notes_on_the_results": {"notes": ["VASP then ran HSE06 on three of the defect's structures and on the perfect cell, with the atoms held. Those are the states that were stable in r²SCAN or might become so, and the hybrid hasn't tested any other charge. The valence-band top is the perfect cell's highest level, moved by r²SCAN's step from its k-point to the true top, and the gap of 6.3 eV is HSE06's by our DFT code.", "As the Fermi level rises through the gap, the defect's charge goes from +1 to −1. (+1/−1) lies 1.38 eV above the valence-band top and 4.96 eV below the conduction-band bottom. It takes more than one electron at once, but there the charge 0 lies 0.07 eV higher, so near that a negative U isn't shown.", "Counting from the valence-band top, the study from r²SCAN's energies, in the same gap, has (+1/0) at 1.22 eV; (0/−1) at 1.41 eV.", "At a charge of −1, it has 3 O at 1.55 Å, where B had 3 O at 1.38 Å. At a charge of +1, it has 4 O at 1.51 to 1.67 Å, where B had 3 O at 1.38 Å, and lies 0.7 Å off the site, and one O atom has moved 0.9 Å off its site, and two O have formed a bond of 1.52 Å.", "HSE06 often makes so wide a gap too narrow, by a few tenths of an eV or, in the widest, by over 2 eV, so levels may lie further from one edge or both than is given, and one just inside the true gap may be missed."], "on_the_method": {"known_error": "Only two deep acceptors' levels were checked, which were 0.06 and 0.13 eV deeper than measured."}}, "run_times": {"this_property": ["Our DFT code, r²SCAN single point (32 atoms, 3×3×3 k-mesh): 16 s on 4 vCPUs (AMD EPYC).", "Our DFT code, HSE06 single point with band energies (32 atoms, 3×3×3 k-mesh, bands at 1 k-point): 84 s on 16 vCPUs (AMD EPYC).", "Our DFT code, r²SCAN single point with band energies (32 atoms, 54 k-points, bands at 4 k-points): 10 s on 16 vCPUs (AMD EPYC).", "Our DFT code, r²SCAN DFPT Γ-point phonons, permittivity and Born charges with their ground state (32 atoms, 3×3×3 k-mesh, further k-points of its own for the field's response): 43 s on 16 vCPUs (AMD EPYC).", "pydefect, finite-size charge corrections, 10 runs: 2 to 3 s each on 4 vCPUs, summing to 25 s.", "Its runs, timed or not, include those on the perfect crystal, and the semilocal search for the defect's structures."]}}